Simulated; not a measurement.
{"formula": "Sn3O4", "space_group": "P2_1/c", "property": "phonon spectrum", "method": {"name": "harmonic phonons by finite displacements in r²SCAN+rVV10", "program": "The DFT code for the forces and phonopy 4.13 for the interpolation, with our own scripts for the force constants and sums", "known_error": "In our tests of r²SCAN on insulators without moments, the highest optical frequency at Γ, without any longitudinal shift, was typically 1.3% from the measured one (91 crystals) and the entropy at 298 K 1.2% (62), with nine in ten within about 6 and 4%, but one soft polar mode was 30% too low."}, "notes": ["The force constants are from frozen waves at 8 distinct wavevectors, on a superlattice that is at least 9 Å across.", "The LO–TO splitting is from Born charges and ε∞ found by perturbation theory with r²SCAN.", "The sums over the modes are given whether or not the crystal survives to each temperature, and leave out anharmonicity and thermal expansion.", "An instability between the calculated wavevectors could be missed, as could a weak one to a uniform strain.", "The Debye temperature is that of a Debye spectrum with the same mean frequency, and can lie far from the usual one, which rests on the sound waves.", "The dispersion's lines are in the reciprocal axes of the conventional cell, and run from Γ up to the wave that doubles the primitive cell. A point with * is interpolated, which is least sure for the lowest branches, and can make a real mode imaginary. At ζ = 0 the longitudinal modes have their shift for that direction. On a superlattice under 10 Å across, a low mode with * can be off by half or more, as one was in our test of HfVGe.", "Wavevectors q are in the reciprocal axes of the conventional cell.", "The values leave out spin–orbit coupling.", "The remaining notes are on the crystal's structure and ground state.", "The gap in r²SCAN+rVV10 is typically 20 to 30% too narrow, by our tests."], "caution": "Some of these results are doubtful; see the notes after them.", "values": {"has_imaginary_modes": false, "highest_frequency_cm-1": 723, "optical_frequencies_at_gamma_cm-1": [77, 89, 93, 104, 104, 118, 132, 135, 139, 149, 170, 172, 188, 210, 233, 233, 234, 241, 249, 268, 279, 290, 331, 439, 450, 454, 475, 487, 489, 499, 513, 553, 580, 582, 595, 628, 659, 682, 722], "frequencies_at_zone_boundary_cm-1": {"q = (1/2, 0, 0)": [28, 36, 37, 69, 80, 88, 100, 105, 119, 132, 132, 144, 151, 170, 174, 188, 212, 234, 234, 235, 236, 253, 267, 279, 290, 332, 440, 450, 470, 482, 487, 492, 512, 525, 571, 591, 595, 627, 651, 662, 681, 722], "q = (1/2, 0, 1/2)": [53, 53, 86, 86, 96, 96, 101, 101, 121, 121, 161, 161, 171, 171, 192, 192, 214, 214, 237, 237, 253, 253, 261, 261, 310, 310, 443, 443, 483, 483, 499, 499, 525, 525, 561, 561, 593, 593, 653, 653, 712, 712], "q = (1/2, 1/2, 1/2)": [55, 55, 85, 85, 87, 87, 105, 105, 131, 131, 142, 142, 175, 175, 186, 186, 212, 212, 226, 226, 258, 258, 269, 269, 315, 315, 448, 448, 475, 475, 480, 480, 505, 505, 569, 569, 583, 583, 673, 673, 703, 703], "q = (0, 0, 1/2)": [57, 57, 79, 79, 102, 102, 106, 106, 121, 121, 156, 156, 166, 166, 192, 192, 215, 215, 237, 237, 255, 255, 262, 262, 310, 310, 438, 438, 480, 480, 499, 499, 542, 542, 550, 550, 591, 591, 660, 660, 709, 709], "q = (0, 1/2, 0)": [61, 61, 74, 74, 93, 93, 99, 99, 131, 131, 157, 157, 167, 167, 189, 189, 212, 212, 218, 218, 258, 258, 272, 272, 310, 310, 441, 441, 480, 480, 492, 492, 516, 516, 547, 547, 567, 567, 674, 674, 715, 715], "q = (0, 1/2, 1/2)": [62, 62, 75, 75, 95, 95, 101, 101, 135, 135, 141, 141, 170, 170, 187, 187, 211, 211, 226, 226, 257, 257, 272, 272, 315, 315, 448, 448, 476, 476, 484, 484, 505, 505, 574, 574, 576, 576, 675, 675, 702, 702], "q = (1/2, 1/2, 0)": [66, 66, 70, 70, 93, 93, 104, 104, 127, 127, 157, 157, 166, 166, 191, 191, 212, 212, 218, 218, 256, 256, 270, 270, 311, 311, 439, 439, 483, 483, 487, 487, 517, 517, 548, 548, 570, 570, 674, 674, 713, 713]}, "dispersion_cm-1": {"(ζ, 0, 0)": {"ζ = 0": [0, 0, 0, 77, 89, 93, 104, 104, 118, 132, 135, 139, 149, 170, 172, 190, 210, 233, 234, 236, 241, 255, 268, 279, 290, 331, 439, 450, 475, 481, 487, 489, 513, 527, 580, 582, 595, 628, 650, 662, 682, 722], "ζ = 1/4*": [19, 24, 25, 74, 87, 90, 102, 105, 118, 132, 133, 143, 150, 170, 173, 189, 211, 233, 234, 236, 239, 254, 267, 279, 290, 331, 439, 450, 472, 482, 487, 491, 513, 526, 574, 588, 595, 628, 650, 662, 682, 722], "ζ = 1/2": [28, 36, 37, 69, 80, 88, 100, 105, 119, 132, 132, 144, 151, 170, 174, 188, 212, 234, 234, 235, 236, 253, 267, 279, 290, 332, 440, 450, 470, 482, 487, 492, 512, 525, 571, 591, 595, 627, 651, 662, 681, 722]}, "(0, ζ, 0)": {"ζ = 0": [0, 0, 0, 77, 90, 93, 104, 104, 120, 132, 135, 139, 149, 170, 172, 188, 215, 233, 233, 241, 246, 249, 274, 279, 312, 331, 439, 450, 454, 475, 487, 490, 499, 531, 553, 582, 595, 628, 659, 660, 684, 722], "ζ = 1/4*": [34, 53, 64, 76, 85, 86, 99, 112, 120, 128, 133, 153, 166, 167, 181, 189, 213, 220, 226, 237, 252, 256, 270, 272, 308, 326, 440, 444, 458, 479, 490, 491, 511, 530, 550, 571, 572, 586, 666, 677, 698, 721], "ζ = 1/2": [61, 61, 74, 74, 93, 93, 99, 99, 131, 131, 157, 157, 167, 167, 189, 189, 212, 212, 218, 218, 258, 258, 272, 272, 310, 310, 441, 441, 480, 480, 492, 492, 516, 516, 547, 547, 567, 567, 674, 674, 715, 715]}, "(0, 0, ζ)": {"ζ = 0": [0, 0, 0, 77, 89, 93, 104, 104, 118, 132, 136, 139, 149, 170, 172, 191, 210, 233, 234, 237, 241, 258, 268, 290, 293, 331, 439, 450, 475, 485, 487, 489, 500, 513, 580, 582, 595, 628, 635, 661, 682, 722], "ζ = 1/4*": [26, 48, 64, 80, 86, 96, 107, 113, 120, 128, 130, 155, 161, 167, 172, 207, 207, 222, 225, 245, 249, 260, 265, 276, 295, 326, 434, 447, 473, 486, 494, 500, 508, 523, 570, 585, 587, 597, 643, 676, 687, 719], "ζ = 1/2": [57, 57, 79, 79, 102, 102, 106, 106, 121, 121, 156, 156, 166, 166, 192, 192, 215, 215, 237, 237, 255, 255, 262, 262, 310, 310, 438, 438, 480, 480, 499, 499, 542, 542, 550, 550, 591, 591, 660, 660, 709, 709]}}, "density_of_states": {"bin_width_cm-1": 40, "percent_of_modes": [1, 8, 11, 8, 10, 9, 10, 4, 1, 0, 1, 7, 9, 4, 7, 1, 5, 4, 1]}, "mean_frequency_cm-1": 318, "mean_frequency_by_element_cm-1": {"Sn": 165, "O": 433}, "debye_temperature_of_the_mean_frequency_K": 610, "widest_gap_cm-1": 92, "branch_groups": [{"branches": 26, "range_cm-1": [0, 332], "kinetic_energy_percent": {"Sn": 66, "O": 34}}, {"branches": 16, "range_cm-1": [424, 723], "kinetic_energy_percent": {"O": 95}}], "zero_point_energy_meV_per_atom": 59.2, "vibrational_free_energy_meV_per_atom": {"50 K": 59, "100 K": 56, "200 K": 44, "298 K": 24, "600 K": -76, "1000 K": -264}, "vibrational_entropy_J_per_K_mol_atoms": {"50 K": 2.3, "100 K": 7.2, "200 K": 16.3, "298 K": 23.5, "600 K": 38.8, "1000 K": 51.1}, "isochoric_heat_capacity_J_per_K_mol_atoms": {"50 K": 4.5, "100 K": 9.8, "200 K": 16.4, "298 K": 19.8, "600 K": 23.4, "1000 K": 24.3}, "isochoric_specific_heat_at_298_K_J_per_g_K": 0.331, "mean_on_site_force_constant_N_per_m": {"Sn": 271, "O": 208}, "rms_displacement_along_one_axis_at_298_K_Å": {"Sn": 0.084, "O": 0.096}, "rms_displacement_along_one_axis_at_0_K_Å": {"Sn": 0.035, "O": 0.058}, "rms_displacement_by_axis_at_298_K_Å": {"Sn": {"a": 0.087, "b": 0.08, "c": 0.083}, "O": {"a": 0.1, "b": 0.097, "c": 0.09}}}, "measured": ["Measured on Sn3O4 (monoclinic, P21/c): highest zone-centre phonon 700 cm⁻¹ (film, 295 K, Raman)."], "structure": {"cell": {"a": 8.142, "b": 4.843, "c": 5.751, "beta": 94.85}, "sites": [["Sn", "2a", 0, 0, 0], ["Sn", "4e", 0.3263, 0.0018, 0.7091], ["O", "4e", 0.0966, 0.1976, 0.7246], ["O", "4e", 0.2313, 0.6803, 0.5027]], "relaxed_in": "r²SCAN+rVV10", "starting_structure": "a calculated one from the Materials Cloud three-dimensional crystals database, as copied in the data set Massive Atomic Diversity"}, "ground_state": {"method": "r²SCAN+rVV10", "program": "dft", "energy_above_hull_meV_per_atom": 25, "magnetic_order": "none"}, "notes_on_the_results": {"notes": ["The optical frequencies at Γ are without the shift of the longitudinal modes, which takes none above the highest.", "The zone's boundary is listed only where a wave doubles the cell. The softest mode there has 84% of its kinetic energy on Sn and 16% on O, and moves the atoms mostly along c.", "The displacements are rough, since they rest on long waves that slide layers, chains or molecules past one another."]}, "run_times": {"this_property": ["r²SCAN+rVV10 single point, 105 runs: from 24 s (14 atoms, 128 k-points) to 2.5 min (28 atoms, 64 k-points) on 16 vCPUs, summing to 2.0 h.", "r²SCAN DFPT permittivity and Born charges with their ground state (14 atoms, 72 k-points, 480-point k-mesh for the field's response in a reduced basis): 3.5 min on 16 vCPUs (Intel Xeon).", "phonopy, phonon spectrum and thermal properties from given force constants (14 atoms): 3 s on 4 vCPUs (AMD EPYC).", "phonopy, phonon density of states from given force constants (14 atoms): 2 s on 4 vCPUs (AMD EPYC).", "phonopy, phonon dispersion from given force constants (14 atoms): 1 s on 4 vCPUs (AMD EPYC).", "Together these used 33 vCPU-hours."]}}